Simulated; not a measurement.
{"formula": "Ce3PN5", "space_group": "I4/mcm", "property": "orbital make-up of the electronic states", "method": {"name": "r²SCAN, with Löwdin's projections of the states", "program": "our DFT code", "known_error": "In our tests on 61 crystals, our DFT code and VASP agreed within 0.05 eV on a centre and 1 point on a share nine times in ten, but another choice of orbitals often changes a share by 10 to 60% of itself, and typically moves a centre by 0.1 eV, or by 0.3 for an early metal's d and 0.7 for a metal's p."}, "notes": ["Our DFT code projects the states on free atoms' orbitals, made orthogonal by Löwdin's method, and our own script averages over energy, so counts and shares are approximate.", "A shell's centre is the mean energy of the middle 80% of its filled states, over all its element's atoms, and its marks are the means around their 10% and 90% points. Its count includes its share of the bonds, so a formally empty shell has one too.", "What a shell has below the lowest energy that is counted, as in the 2s bands of N, O and F, is left out, so its count can be short.", "Energies are from the valence-band top, and states are counted down to −12 eV. A shell may have gaps between its marks, so its centre is a mean and needn't be a level. Weight in a distant band can pull a mark far out, and the centre too.", "The shares of the highest filled and the lowest empty state are means over any states that are degenerate with them. Those within 0.3 eV can differ, since a flatter band nearby can outweigh that state.", "The rest of the states lies in shells that aren't named, such as most elements' outer s, or in no orbital, as between the atoms. Most metals' empty p shells aren't projected on, so their neighbours' counts and shares take in part of that weight.", "The d shell of Ce is wide enough to take in part of the neighbours' states, so its weight in the filled states can be too high.", "These states are calculated without spin–orbit coupling, which would split Ce 4f.", "The remaining notes are on the crystal's structure and ground state.", "r²SCAN leaves the 4f electron of trivalent Ce at the Fermi level, which can make an insulator a metal. A partly filled 4f shell has several states in r²SCAN, and a calculation can end in one that is up to 0.1 eV per atom above the lowest.", "Beside the open 4f shell of trivalent Ce, Eu or Yb, the gap in r²SCAN usually opens at the 4f levels, and was 4 to 8 times too narrow in our tests on five oxides.", "r²SCAN can choose the wrong magnetic order, or give one to a crystal that really has none."], "values": {"filled_shells": {"Ce 5d": {"electrons_per_atom": 1.4, "centre_eV": -3.97, "lower_mark_eV": -6.7, "upper_mark_eV": -2.1}, "Ce 4f": {"electrons_per_atom": 1.1, "centre_eV": -1.0, "lower_mark_eV": -3.5, "upper_mark_eV": -0.1}, "P 3p": {"electrons_per_atom": 1.1, "centre_eV": -6.3, "lower_mark_eV": -6.7, "upper_mark_eV": -5.5}, "N 2p": {"electrons_per_atom": 4.0, "centre_eV": -3.68, "lower_mark_eV": -6.6, "upper_mark_eV": -1.9}}, "shares_within_0.3_eV_of_the_valence_band_top_percent": {"Ce 4f": 94, "Ce 5d": 4, "N 2p": 1, "the rest": 1}, "shares_within_0.3_eV_of_the_conduction_band_bottom_percent": {"Ce 4f": 91, "Ce 5d": 6, "N 2p": 2, "the rest": 1}, "shares_of_the_highest_filled_state_percent": {"Ce 4f": 93, "Ce 5d": 5, "N 2p": 2, "the rest": 1}, "shares_of_the_lowest_empty_state_percent": {"Ce 4f": 92, "Ce 5d": 6, "N 2p": 1, "the rest": 1}, "other_spins_edge_below_the_valence_band_top_eV": 1.19, "other_spins_edge_above_the_conduction_band_bottom_eV": 0.4, "top_and_bottom_have_opposite_spins": false}, "structure": {"cell": {"a": 6.651, "c": 10.865}, "sites": [["Ce", "4a", 0, 0, 0.25], ["Ce", "8h", 0.179, 0.679, 0], ["P", "4b", 0, 0.5, 0.25], ["N", "4c", 0, 0, 0], ["N", "16l", 0.1361, 0.6361, 0.3462]], "relaxed_in": "r²SCAN", "starting_structure": "a calculated one from the Alexandria database"}, "ground_state": {"method": "r²SCAN", "program": "our DFT code", "energy_above_hull_meV_per_atom": 0, "magnetic_order": "ferromagnetic"}, "run_times": {"this_property": ["Our DFT code, r²SCAN single point with density of states (18 atoms, 6×6×6 k-mesh, 10×10×10 k-mesh for the density of states, spin-polarised): 95 s on 16 vCPUs (AMD EPYC)."]}}